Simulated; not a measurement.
{"formula": "ErFeB4", "space_group": "Pbam", "property": "electric field gradients and quadrupole couplings", "method": {"name": "r²SCAN", "program": "our DFT code", "known_error": "In our tests on 74 crystals, none a known magnet or with a U, 83 quadrupole couplings lay typically 10% from the measured ones, but small ones can be far off, and in four salts with nearly degenerate d orbitals Fe's Mössbauer splittings were mostly 1.6 to 3 times too large."}, "notes": ["The gradients are for atoms at rest. Vzz is the tensor's principal value of largest size. A coupling is the size of eQVzz/h, for the isotope's tabulated quadrupole moment Q (Stone, IAEA, INDC(NDS)-0833, 2021). A site's number counts its element's sites in the structure's order.", "The gradients are those of the magnetic state, whose order, uneven filling of the orbitals or slight distortion can give a site a gradient or an asymmetry that the structure's symmetry forbids. Where it makes a site's atoms differ, the largest is given. An NQR line leaves out the hyperfine field of that order, which would split it.", "In our tests on five metals of lanthanides with 4f in the core, each relaxed in both codes, our DFT code's and VASP's gradients at atoms other than the lanthanide and Pt differed by up to a quarter, and small ones and their asymmetries by more.", "Any hyperfine field from the 4f moments of Er is left out.", "The remaining notes are on the crystal's structure and ground state.", "Er is calculated as trivalent, with its 4f electrons held in the core, so their moment and levels are left out. Its PAW file is pslibrary's, regenerated with an added f projector that was set by agreement with VASP.", "r²SCAN can give a metal moments that are too large, or that the real one lacks, and can choose the wrong order."], "caution": "Some of these results are doubtful; see the notes after them.", "values": {"sites": {"Er": {"Vzz_1e21_V_per_m2": null}, "Fe": {"Vzz_1e21_V_per_m2": -1.21, "asymmetry": 0.5}, "B1": {"Vzz_1e21_V_per_m2": 0.81, "asymmetry": 0.35, "Vzz_axis": "along c", "isotope": "11B", "quadrupole_coupling_size_MHz": 0.791, "highest_NQR_line_MHz": 0.403}, "B2": {"Vzz_1e21_V_per_m2": 0.91, "asymmetry": 0.19, "Vzz_axis": "along c", "isotope": "11B", "quadrupole_coupling_size_MHz": 0.895, "highest_NQR_line_MHz": 0.45}, "B3": {"Vzz_1e21_V_per_m2": 0.87, "asymmetry": 0.41, "Vzz_axis": "along c", "isotope": "11B", "quadrupole_coupling_size_MHz": 0.852, "highest_NQR_line_MHz": 0.438}, "B4": {"Vzz_1e21_V_per_m2": 0.58, "asymmetry": 0.48, "Vzz_axis": "along c", "isotope": "11B", "quadrupole_coupling_size_MHz": 0.565, "highest_NQR_line_MHz": 0.293}}}, "structure": {"cell": {"a": 5.858, "b": 11.333, "c": 3.382}, "sites": [["Er", "4g", 0.127, 0.1499, 0], ["Fe", "4g", 0.1284, 0.4148, 0], ["B", "4h", 0.0228, 0.6915, 0.5], ["B", "4h", 0.1128, 0.5469, 0.5], ["B", "4h", 0.1385, 0.9679, 0.5], ["B", "4h", 0.2179, 0.816, 0.5]], "relaxed_in": "r²SCAN", "starting_structure": "a calculated one from the Materials Project"}, "ground_state": {"method": "r²SCAN", "program": "our DFT code", "energy_above_hull_meV_per_atom": 0, "magnetic_order_without_4f_moments": "antiferromagnetic", "kind_of_order_is_decided_in_this_method": false}, "notes_on_the_results": {"notes": ["In 10²¹ V/m², Vzz comes out as −4.47 (asymmetry 0.02) at Er. That isn't given as a value, since the 4f electrons are frozen as a round shell, which leaves out their own gradient.", "By Löwdin's projections, B1's p orbital along the axis of Vzz holds 0.86 electrons, and the two across it 0.88 each on average; B2's p orbital along the axis of Vzz holds 0.89 electrons, and the two across it 0.88 each on average; B3's p orbital along the axis of Vzz holds 0.86 electrons, and the two across it 0.88 each on average. These counts move charge from anions to cations, so they compare only between sites with like neighbours, and to about 0.03 electron. In our tests an imbalance of under 0.2 electron followed the gradient poorly.", "At Fe, a coarser mesh of k-points may change the gradient by up to a quarter, or by 0.04 × 10²¹ V/m² where it is small.", "The remaining notes are on the crystal's structure and ground state.", "The magnetic order is undecided, since the lowest states are too close to rank with confidence."]}, "run_times": {"this_property": ["Our DFT code, r²SCAN single point with electric field gradients, 2 runs (24 atoms, spin-polarised): 53 s (396 k-points) and 1.8 min (832 k-points) on 16 vCPUs (AMD EPYC).", "Our DFT code, r²SCAN single point (24 atoms, 396 k-points, spin-polarised): 71 s on 16 vCPUs (AMD EPYC).", "Together these used 62 vCPU-minutes."]}}